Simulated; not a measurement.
{"formula": "Ca3Sb2Te2S4", "space_group": "R-3m", "property": "orbital make-up of the electronic states", "method": {"name": "r²SCAN+rVV10, with Löwdin's projections of the states", "program": "our DFT code", "known_error": "In our tests on 61 crystals, our DFT code and VASP agreed within 0.05 eV on a centre and 1 point on a share nine times in ten, but another choice of orbitals often changes a share by 10 to 60% of itself, and typically moves a centre by 0.1 eV, or by 0.3 for an early metal's d and 0.7 for a metal's p."}, "notes": ["Our DFT code projects the states on free atoms' orbitals, made orthogonal by Löwdin's method, and our own script averages over energy, so counts and shares are approximate.", "A shell's centre is the mean energy of the middle 80% of its filled states, over all its element's atoms, and its marks are the means around their 10% and 90% points. Its count includes its share of the bonds, so a formally empty shell has one too.", "Energies are from the valence-band top, and states are counted down to −17 eV. A shell may have gaps between its marks, so its centre is a mean and needn't be a level. Weight in a distant band can pull a mark far out, and the centre too.", "The shares of the highest filled and the lowest empty state are means over any states that are degenerate with them. Those within 0.3 eV can differ, since a flatter band nearby can outweigh that state.", "The rest of the states lies in shells that aren't named, such as most elements' outer s, or in no orbital, as between the atoms. Most metals' empty p shells aren't projected on, so their neighbours' counts and shares take in part of that weight.", "The empty d shell of Ca is projected on for the shares, and not for the counts.", "The d shell of Ca is wide enough to take in part of the neighbours' states, so its weight in the filled states can be too high.", "These states are calculated without spin–orbit coupling, which would split Sb 5p and Te 5p.", "The remaining notes are on the crystal's structure and ground state.", "The gap in r²SCAN+rVV10 is typically 20 to 30% too narrow, by our tests.", "With spin–orbit coupling a gap in r²SCAN+rVV10 is usually too narrow, so it needn't be nearer the real one than the gap without."], "caution": "The crystal's structure or ground state is in some doubt; see the notes after the results.", "structure": {"cell": {"a": 4.083, "c": 60.004}, "sites": [["Ca", "3a", 0, 0, 0], ["Ca", "6c", 0, 0, 0.2794], ["Sb", "6c", 0, 0, 0.4433], ["Te", "6c", 0, 0, 0.1939], ["S", "6c", 0, 0, 0.0804], ["S", "6c", 0, 0, 0.3603]], "relaxed_in": "r²SCAN+rVV10", "starting_structure": "a calculated one, made by putting other elements into a structure from the Materials Project or the Crystallography Open Database and relaxing it with the learned potential PET-OMat"}, "values": {"filled_shells": {"Sb 5s": {"electrons_per_atom": 1.9, "centre_eV": -8.5, "lower_mark_eV": -12.6, "upper_mark_eV": -1.1}, "Sb 5p": {"electrons_per_atom": 2.6, "centre_eV": null, "lower_mark_eV": null, "upper_mark_eV": -1.8}, "Te 5s": {"electrons_per_atom": 1.9, "centre_eV": -11.03, "lower_mark_eV": -12.5, "upper_mark_eV": -6.8}, "Te 5p": {"electrons_per_atom": 4.2, "centre_eV": -2.59, "lower_mark_eV": null, "upper_mark_eV": -0.9}, "S 3p": {"electrons_per_atom": 5.2, "centre_eV": -2.71, "lower_mark_eV": -4.2, "upper_mark_eV": -1.5}}, "shares_within_0.3_eV_of_the_valence_band_top_percent": {"Te 5p": 38, "S 3p": 24, "Sb 5p": 15, "Sb 5s": 14, "Ca 3d": 3, "Te 5s": 2, "the rest": 5}, "shares_within_0.3_eV_of_the_conduction_band_bottom_percent": {"Sb 5p": 60, "Te 5p": 13, "Te 5s": 7, "S 3p": 6, "Ca 3d": 2, "Sb 5s": 1, "the rest": 11}, "shares_of_the_highest_filled_state_percent": {"Te 5p": 37, "S 3p": 25, "Sb 5p": 15, "Sb 5s": 14, "Te 5s": 1, "the rest": 9}, "shares_of_the_lowest_empty_state_percent": {"Sb 5p": 58, "Te 5s": 12, "Te 5p": 9, "S 3p": 3, "Sb 5s": 2, "the rest": 16}}, "ground_state": {"method": "r²SCAN+rVV10", "program": "our DFT code", "energy_above_hull_meV_per_atom": 31, "magnetic_order": "none"}, "notes_on_the_results": {"notes": ["Part of Sb 5p lies far down, among the s bands, which pull its lower mark down to −10.3 eV, and can pull its centre too, which comes out at −4.22 eV, so neither is given as a value.", "Part of Te 5p lies far down, among the s bands, which pull its lower mark down to −5.9 eV, so that isn't given as a value.", "The remaining notes are on the crystal's structure and ground state.", "The crystal's relaxation moved far from the starting structure."]}, "run_times": {"this_property": ["Our DFT code, r²SCAN+rVV10 single point with density of states, 2 runs (11 atoms, 7×7×7 k-mesh, 16×16×16 k-mesh for the density of states): 44 to 54 s each on 16 vCPUs (AMD EPYC).", "Of these, the runs added for the analysis of the shells (methods run: r²SCAN+rVV10) used 12 vCPU-minutes.", "Of these, the runs added for the analysis of the band edges (methods run: r²SCAN+rVV10) used 14 vCPU-minutes.", "A calculation may also rest on runs that weren't added for it."]}}